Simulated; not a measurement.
{"formula": "Y2Mn2B2C", "space_group": "C2/m", "property": "electric field gradients and quadrupole couplings", "method": {"name": "r²SCAN", "program": "dft", "known_error": "In our tests on 74 crystals, none a known magnet or with a U, 83 quadrupole couplings lay typically 10% from the measured ones, but small ones can be far off, and in four salts with nearly degenerate d orbitals Fe's Mössbauer splittings were mostly 1.6 to 3 times too large."}, "notes": ["The gradients are for atoms at rest. Vzz is the tensor's principal value of largest size. A coupling is the size of eQVzz/h, for the isotope's tabulated quadrupole moment Q (Stone, IAEA, INDC(NDS)-0833, 2021).", "The gradients are those of the magnetic state, whose order, uneven filling of the orbitals or slight distortion can give a site a gradient or an asymmetry that the structure's symmetry forbids. Where it makes a site's atoms differ, the largest is given. An NQR line leaves out the hyperfine field of that order, which would split it.", "The remaining notes are on the crystal's structure and ground state.", "r²SCAN can give a metal moments that are too large, or that the real one lacks, and can choose the wrong order."], "caution": "Some of these results are doubtful; see the notes after them.", "structure": {"cell": {"a": 10.304, "b": 3.555, "c": 6.445, "beta": 124.87}, "sites": [["Y", "4i", 0.4372, 0, 0.684], ["Mn", "4i", 0.2056, 0, 0.0897], ["B", "4i", 0.1857, 0, 0.7437], ["C", "2a", 0, 0, 0]], "relaxed_in": "r²SCAN", "starting_structure": "a calculated one from the Alexandria database"}, "values": {"sites": {"Y": {"Vzz_1e21_V_per_m2": 2.8, "asymmetry": 0.98}, "Mn": {"Vzz_1e21_V_per_m2": 2.03, "asymmetry": 0.37, "isotope": "55Mn", "quadrupole_coupling_size_MHz": 16.2, "highest_NQR_line_MHz": 4.73}, "B": {"Vzz_1e21_V_per_m2": 1.05, "asymmetry": 0.89, "Vzz_axis": "at 63° to its shortest bond (to Mn)", "isotope": "11B", "quadrupole_coupling_size_MHz": 1.03, "highest_NQR_line_MHz": 0.582}, "C": {"Vzz_1e21_V_per_m2": -2.03, "asymmetry": 0.52}}}, "ground_state": {"method": "r²SCAN", "program": "dft", "energy_above_hull_meV_per_atom": 67, "magnetic_order": "ferromagnetic"}, "notes_on_the_results": {"notes": ["By Löwdin's projections, B's p orbital along the axis of Vzz holds 0.81 electrons, and the two across it 0.96 each on average. These counts move charge from anions to cations, so they compare only between sites with like neighbours, and to about 0.03 electron. In our tests an imbalance of under 0.2 electron followed the gradient poorly.", "At Y, Mn and C, a coarser mesh of k-points may change the gradient by up to a quarter, or by 0.04 × 10²¹ V/m² where it is small.", "Where the asymmetry is near 1, Vzz's sign and axis say little."]}, "run_times": {"this_property": ["r²SCAN single point with electric field gradients, 2 runs (7 atoms, spin-polarised): 69 s (1,944 k-points) and 93 s (4,320 k-points) on 16 vCPUs (AMD EPYC).", "r²SCAN single point (7 atoms, 980 k-points, spin-polarised): 31 s on 16 vCPUs (AMD EPYC).", "Together these used 51 vCPU-minutes."]}}